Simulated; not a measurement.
{"formula": "CaLa4Ag5", "space_group": "P4/mmm", "property": "relaxed structure and formation energy", "method": {"name": "r²SCAN", "program": "dft", "known_error": "On alloys and other crystals with few anions or none in our tests, it missed measured formation enthalpies by 0.05 eV per atom and volumes by 1.5% on average. Its competing phases and elements may have used any of our builds. Put on one zero, their energies agreed within 0.13 meV per atom in nine of ten, but about one magnetic run in fifty ended in another state."}, "notes": ["The hull is built from a list of measured and predicted phases of these elements, in the same method. Most of those were relaxed by a learned potential and then loosely by DFT, which in a few left the potential's cell as it was.", "In our tests the cohesive energies of 22 transition metals missed by 0.4 eV per atom on average, and a compound carries its elements' errors in proportion.", "The states at the Fermi level are averaged over about 0.1 eV.", "A label such as La1 counts that element's sites, in the structure's order.", "The formation energy is relative to fcc Ca, double hcp La and fcc Ag.", "Our list of phases has no other structure of this formula, so none was compared."], "caution": "Some of these results are doubtful; see the notes after them.", "structure": {"cell": {"a": 3.776, "c": 19.145}, "sites": [["Ca", "1a", 0, 0, 0], ["La", "2g", 0, 0, 0.196], ["La", "2g", 0, 0, 0.3992], ["Ag", "1d", 0.5, 0.5, 0.5], ["Ag", "2h", 0.5, 0.5, 0.0969], ["Ag", "2h", 0.5, 0.5, 0.2971]], "relaxed_in": "r²SCAN", "before_relaxation": {"source": "a guess, made by putting other elements into a known structure and scaling its cell", "space_group": "P4/mmm", "cell": {"a": 3.793, "c": 19.108}, "sites": [["Ca", "1a", 0, 0, 0], ["La", "2g", 0, 0, 0.2082], ["La", "2g", 0, 0, 0.4033], ["Ag", "1d", 0.5, 0.5, 0.5], ["Ag", "2h", 0.5, 0.5, 0.1192], ["Ag", "2h", 0.5, 0.5, 0.3041]]}}, "values": {"formation_energy_eV_per_atom": -0.264, "energy_above_hull_meV_per_atom": 18, "cohesive_energy_eV_per_atom": 3.48, "band_gap_eV": 0.0, "states_at_fermi_level_per_eV_per_atom": 0.76, "unenhanced_sommerfeld_coefficient_mJ_per_K2_per_mol_of_atoms": 1.79, "density_g_per_cm3": 6.9, "volume_Å3_per_atom": 27.3, "magnetic_order": "none", "dimensions_of_bonding": 3, "is_polar": false, "nearest_neighbours_Å": {"Ca–Ag": 3.25, "La–Ag": 3.28}, "neighbours": {"Ca": "8 Ag at 3.25 Å, 2 La at 3.75 Å and 4 Ca at 3.78 Å", "La1": "8 Ag (4 at 3.28 and 4 at 3.30 Å), 1 Ca at 3.75 Å and 5 La (4 at 3.78 and 1 at 3.89 Å)", "La2": "8 Ag (4 at 3.29 and 4 at 3.31 Å) and 6 La (4 at 3.78, 1 at 3.86 and 1 at 3.89 Å)", "Ag1": "8 La at 3.29 Å and 6 Ag (4 at 3.78 and 2 at 3.88 Å)", "Ag2": "4 Ca at 3.25 Å, 4 La at 3.28 Å and 6 Ag (1 at 3.71, 4 at 3.78 and 1 at 3.83 Å)", "Ag3": "8 La (4 at 3.30 and 4 at 3.31 Å) and 6 Ag (4 at 3.78, 1 at 3.83 and 1 at 3.88 Å)"}, "lowest_mixture_of_other_formulas": [{"formula": "LaAg", "space_group": "Pnma", "share_of_atoms": 0.6, "formation_energy_eV_per_atom": -0.268, "structure_is_by_analogy": true}, {"formula": "CaLaAg2", "space_group": "Fm-3m", "share_of_atoms": 0.4, "formation_energy_eV_per_atom": -0.302, "structure_is_from": "the Materials Project"}], "energy_above_that_mixture_meV_per_atom": 18}, "notes_on_the_results": {"notes": ["DFT reaches this structure both by itself and after a learned potential has taken the relaxation's first steps. No distortion of lower symmetry was looked for, except any that an order of spins or orbitals brings, so the crystal may be unstable against one.", "The crystal's relaxation moved far from the starting structure.", "The relaxed crystal is itself among the listed phases, one from Alexandria.", "No lower state came from starting with parallel or opposed spins."]}, "run_times": {"relaxation_and_ground_state": ["The learned potential PET-MAD, first guess at the structure, which DFT may not use (10 atoms): 11 s on 4 vCPUs (AMD EPYC).", "r²SCAN single point, 11 runs (10 atoms): from 11 s (128 k-points, light settings) to 54 s (128 k-points, spin-polarised, light settings) on 4 vCPUs (Intel Xeon), summing to 4.8 min.", "r²SCAN single point, 2 runs (20 atoms, spin-polarised, light settings): 21 s (64 k-points) and 26 s (81 k-points) on 16 vCPUs (Intel Xeon).", "r²SCAN relaxation (10 atoms, 144 k-points, 4 steps): 9 s on 16 vCPUs (Intel Xeon).", "r²SCAN relaxation (10 atoms, 50 k-points, 6 steps): 21 s on 4 vCPUs (Intel Xeon).", "r²SCAN single point with band energies (10 atoms, 162 k-points, bands at 111 k-points): 11 s on 16 vCPUs (AMD EPYC).", "Together these used 39 vCPU-minutes."]}}